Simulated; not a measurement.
{"formula": "RbAm2SbS8", "space_group": "Cm", "property": "Bader charges", "method": {"name": "r²SCAN+rVV10, with Bader's analysis of the density", "program": "our DFT code", "known_error": "In our tests on over 100 crystals, our DFT code's and VASP's mean charges of an element differed by 0.01 e in the median, and by about 0.3 e at most, in perchlorates, where our DFT code's match a calculation with all the electrons."}, "notes": ["Sites are numbered by element in the order of the structure's list, and are given only where an element's atoms differ by 0.05 e or more.", "A Bader charge is not an oxidation state: in a salt it's usually smaller, and in an alloy it also counts how the atoms share the space.", "Our own script averages the atoms' charges, and gives any maximum of the density on a bond between two like atoms of a non-metal or metalloid to those atoms.", "Electrons between the atoms, as in an electride, count as an atom's unless the density has a maximum there.", "The values leave out spin–orbit coupling.", "The remaining notes are on the crystal's structure and ground state.", "Nearly all the compounds of Am from which the hull is built are copies of like elements' compounds, so a missing competing phase is likelier than usual.", "A partly filled 5f shell has several states in r²SCAN, and a calculation can end in one that is up to 0.1 eV per atom above the lowest, with another gap and another ranking of the magnetic orders. In our tests against measurement, r²SCAN bound trivalent americium too weakly, by about 0.8 eV for each Am atom, and tetravalent by 0.4. So it can make americium divalent where it really isn't.", "The ground state's moments on americium are the spins alone, without the orbital moments that spin–orbit coupling brings. In trivalent americium, the usual kind, the orbital moment cancels the spin, so americium may really have no moment.", "r²SCAN puts the filled 5f levels of americium too high and the empty ones too low, which can close a gap, and then makes its magnetic order unreliable.", "r²SCAN+rVV10 can give a metal moments that are too large, or that the real one lacks, and can choose the wrong order."], "caution": "The crystal's structure or ground state is in some doubt; see the notes after the results.", "values": {"mean_charges_e": {"Rb": 0.82, "Am": 1.8, "Sb": 1.28, "S": -0.71}, "charges_of_unlike_sites_e": {"S1": -0.94, "S2": -0.92, "S3": -0.46, "S4": -0.44, "S5": -1.01}, "mean_basin_volumes_Å3": {"Rb": 25.4, "Am": 18.5, "Sb": 25.2, "S": 27.3}}, "structure": {"cell": {"a": 7.959, "b": 11.249, "c": 7.137, "beta": 106.75}, "sites": [["Rb", "2a", 0, 0, 0], ["Am", "4b", 0.1281, 0.2502, 0.5418], ["Sb", "2a", 0.455, 0, 0.8394], ["S", "2a", 0.159, 0, 0.6127], ["S", "2a", 0.6369, 0, 0.6179], ["S", "4b", 0.3053, 0.3553, 0.2894], ["S", "4b", 0.3154, 0.1749, 0.2842], ["S", "4b", 0.4469, 0.2344, 0.8126]], "relaxed_in": "r²SCAN+rVV10", "starting_structure": "a guess, made by putting other elements into another crystal's structure, with its cell estimated from like compounds, by learned potentials and a fit to DFT's volumes"}, "ground_state": {"method": "r²SCAN+rVV10", "program": "our DFT code", "energy_above_hull_meV_per_atom": 58, "magnetic_order": "ferromagnetic", "kind_of_order_is_decided_in_this_method": false}, "notes_on_the_results": {"notes": ["The remaining notes are on the crystal's structure and ground state.", "One compound that might be among its lowest competing phases, Am₆Sb₆S₁₇ (structure by analogy, space group P2_12_12_1, with 116 atoms in its primitive cell), went uncalculated, so the energy above the hull may be too low.", "The magnetic order is undecided, since the lowest states are too close to rank with confidence."]}, "run_times": {"this_property": ["Our DFT code, r²SCAN+rVV10 single point with Bader charges (12 atoms, 384 k-points, spin-polarised): 2.9 min on 16 vCPUs (Intel Xeon)."]}}